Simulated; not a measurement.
{"formula": "Cr4Al8Si3", "space_group": "P-1", "property": "electric field gradients and quadrupole couplings", "method": {"name": "r²SCAN", "program": "dft", "known_error": "In our tests on 74 crystals, none a known magnet or with a U, 83 quadrupole couplings lay typically 10% from the measured ones, but small ones can be far off, and in four salts with nearly degenerate d orbitals Fe's Mössbauer splittings were mostly 1.6 to 3 times too large."}, "notes": ["The gradients are for atoms at rest. Vzz is the tensor's principal value of largest size. A coupling is the size of eQVzz/h, for the isotope's tabulated quadrupole moment Q (Stone, IAEA, INDC(NDS)-0833, 2021). A site's number counts its element's sites in the structure's order.", "The gradients are those of the magnetic state, whose order, uneven filling of the orbitals or slight distortion can give a site a gradient or an asymmetry that the structure's symmetry forbids. Where it makes a site's atoms differ, the largest is given. An NQR line leaves out the hyperfine field of that order, which would split it.", "The remaining notes are on the crystal's structure and ground state.", "r²SCAN puts the magnetic metals Cr, Fe and Co too low in energy beside many of their compounds, so one that has been made can seem unstable, most of all where that element is among its competing phases.", "r²SCAN can give a metal moments that are too large, or that the real one lacks, and can choose the wrong order."], "caution": "Some of these results are doubtful; see the notes after them.", "structure": {"cell": {"a": 4.892, "b": 5.156, "c": 8.843, "alpha": 106.5, "beta": 90.04, "gamma": 101.67}, "sites": [["Cr", "2i", 0.3105, 0.14, 0.6002], ["Cr", "2i", 0.3259, 0.3861, 0.1226], ["Al", "2i", 0.069, 0.1592, 0.3167], ["Al", "2i", 0.1614, 0.7025, 0.3671], ["Al", "2i", 0.4018, 0.6537, 0.6261], ["Al", "2i", 0.4907, 0.9044, 0.1288], ["Si", "1a", 0, 0, 0], ["Si", "2i", 0.1588, 0.4561, 0.877]], "relaxed_in": "r²SCAN", "starting_structure": "a calculated one from the Alexandria database"}, "values": {"sites": {"Cr1": {"Vzz_1e21_V_per_m2": 2.9, "asymmetry": 0.68, "isotope": "53Cr", "quadrupole_coupling_size_MHz": 10.5, "highest_NQR_line_MHz": 5.66}, "Cr2": {"Vzz_1e21_V_per_m2": -1.78, "asymmetry": 0.99, "isotope": "53Cr", "quadrupole_coupling_size_MHz": 6.44, "highest_NQR_line_MHz": 3.71}, "Al1": {"Vzz_1e21_V_per_m2": -3.91, "asymmetry": 0.52, "Vzz_axis": "towards a neighbouring Cr", "isotope": "27Al", "quadrupole_coupling_size_MHz": 13.8, "highest_NQR_line_MHz": 3.97}, "Al2": {"Vzz_1e21_V_per_m2": 3.37, "asymmetry": 0.19, "Vzz_axis": "at 66° to its shortest bond (to Si)", "isotope": "27Al", "quadrupole_coupling_size_MHz": 12.0, "highest_NQR_line_MHz": 3.56}, "Al3": {"Vzz_1e21_V_per_m2": -1.54, "asymmetry": 0.67, "Vzz_axis": "towards a neighbouring Cr", "isotope": "27Al", "quadrupole_coupling_size_MHz": 5.47, "highest_NQR_line_MHz": 1.53}, "Al4": {"Vzz_1e21_V_per_m2": 2.79, "asymmetry": 0.15, "Vzz_axis": "at 74° to its shortest bond (to Cr)", "isotope": "27Al", "quadrupole_coupling_size_MHz": 9.88, "highest_NQR_line_MHz": 2.95}, "Si1": {"Vzz_1e21_V_per_m2": -8.49, "asymmetry": 0.21}, "Si2": {"Vzz_1e21_V_per_m2": 3.98, "asymmetry": 0.94}}}, "ground_state": {"method": "r²SCAN", "program": "dft", "energy_above_hull_meV_per_atom": 129, "magnetic_order": "antiferromagnetic"}, "notes_on_the_results": {"notes": ["By Löwdin's projections, Al1's p orbital along the axis of Vzz holds 0.83 electrons, and the two across it 0.65 each on average; Al2's p orbital along the axis of Vzz holds 0.62 electrons, and the two across it 0.79 each on average; Al4's p orbital along the axis of Vzz holds 0.60 electrons, and the two across it 0.75 each on average. These counts move charge from anions to cations, so they compare only between sites with like neighbours, and to about 0.03 electron. In our tests an imbalance of under 0.2 electron followed the gradient poorly.", "At Cr1, Cr2, Si1 and Si2, a coarser mesh of k-points may change the gradient by up to a quarter, or by 0.04 × 10²¹ V/m² where it is small.", "Where the asymmetry is near 1, Vzz's sign and axis say little."]}, "run_times": {"this_property": ["r²SCAN single point with electric field gradients, 2 runs (30 atoms, spin-polarised): 2.0 min (140 k-points) and 2.6 min (240 k-points) on 16 vCPUs.", "r²SCAN single point (30 atoms, 240 k-points, spin-polarised): 3.2 min on 16 vCPUs (AMD EPYC).", "Together these used 2.1 vCPU-hours."]}}